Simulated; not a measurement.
{"material": "amorphous Hf₀.₉Mg₀.₁O₁.₃₈N₀.₃₅ on SiGe", "family": "amorphous insulators on silicon, germanium and other cubic channels", "design": {"channel": "SiGe", "host": "Hf", "guest": "Mg", "share": 0.1, "nitrogen": 0.2}, "what": "one periodic stack of amorphous Hf₀.₉Mg₀.₁O₁.₃₈N₀.₃₅ and SiGe(001), with two interfaces", "formula": "Hf40Mg4Ge44N18O73Si44", "method": "A stack is periodic, with two abrupt interfaces on SiGe(001), and has no native oxide, interlayer, hydrogen or fixed charge. The insulator has just enough extra anions to take the electrons of the faces' cut bonds. The channel is an unstrained, ordered cell of eight atoms, and not a random alloy. The insulator was melted and quenched between the faces by the learned potential PET-MAD, with every mass set to 25 u, under restraints that keep the channel whole, its back bonds free of anions, the anions apart and the film unpolarised. Then r²SCAN relaxed it for up to about eight steps at one k-point, with the channel's inner planes held, and lined up the two sides by the potentials at their atoms. The insulator's edges are medians over 6 cells of the glass alone, which PET-MAD quenched and r²SCAN relaxed. They are from PBE0 with 1/ε∞ of exact exchange, in one snapshot of PET-MAD's zero-point and 300 K vibrations. The channel's edges are HSE06's at r²SCAN's lattice, with the valence edge raised as spin–orbit coupling raises r²SCAN's. The code is our DFT code, but for the channel's lattice and spin–orbit shift and the glass's ε∞, which are VASP's.", "check_against_measurements": {"summary": "This method failed its check, against internal photoemission from one group on 12 channels and photoemission from seven groups on silicon. Between channels, a change in the insulator's conduction edge over the channel's valence edge was 0.68 eV off (root mean square), where 0.5 was allowed and predicting no change gives 0.70. A change of insulator was 0.69 eV off for electrons, against 0.64, and 0.87 for holes, against 0.92. Without silica, both were about twice as far off as predicting no change. Against internal photoemission, the conduction edges of insulators other than silica lay 0.5 eV too low on silicon, on average, and 0.5 eV too high on germanium. Barriers for holes were 0.7 eV too high on average, and Al₂O₃'s and HfO₂'s on silicon 0.9 to 2.3 eV too high. Nine of the alloy channels weren't compared, SiGe among them. The channel's gap, which the barrier for electrons subtracts, is unchecked, as are the density, the permittivity and the bonds.", "properties": {}}, "caveats": ["The potential feels no long-range field, and it sets where the ions near the interface end up, and so the interface's dipole. Melting eight pairs again in r²SCAN moved their mean barriers by up to 0.7 eV, and the standard errors leave that out.", "A stack has a gap if r²SCAN gives it over 0.3 eV at its one k-point. The others are averaged in, and the mean is unsound if they are the majority.", "By our own rule, a cell is partly crystallised if its cations' strongest Bragg peak is over half a perfect crystal's. Glassy ones have 0.15 to 0.4 of it, and some lie between.", "The hybrid's gaps of these glasses can miss those of real films by about 2 eV either way. Silica's is 9.9 eV against a measured 8.9 (Afanas'ev and Stesmans, 2000)."], "this_stack": {"electron_barrier_ev": 1.519, "hole_barrier_ev": 2.358, "r2scan_gap_at_one_k_point_ev": 0.618}, "mean_of_all_stacks": {"electron_barrier_ev": 1.628, "hole_barrier_ev": 2.249, "percent_with_a_gap": 70.0}, "partly_crystallised": false, "strongest_bragg_peak_of_the_cations": 0.335, "mean_atom_of_the_channel_faces": {"bonds_to_insulator_anions": 1.875, "bonds_to_insulator_cations": 0.125, "bonds_along_the_face": 0.0, "share_with_under_four_bonds": 0.188}, "largest_force_left_ev_angstrom": 0.184, "quench_ps": 13.8, "structure_from_learned_potential": {"lattice_angstrom": [[11.106, 0.0, 0.0], [0.0, 11.106, 0.0], [0.0, 0.0, 30.24]], "sites_fractional": [["Si", 0.0135, 0.0162, 0.4611], ["Ge", 0.2172, 0.2208, 0.4549], ["Si", 0.9764, 0.4682, 0.4654], ["Ge", 0.2822, 0.7763, 0.4457], ["Si", 0.4762, 0.9648, 0.4609], ["Ge", 0.7702, 0.2898, 0.4492], ["Si", 0.5213, 0.4954, 0.4749], ["Ge", 0.7322, 0.7261, 0.4661], ["Si", 0.1108, 0.3733, 0.4138], ["Ge", 0.3807, 0.1171, 0.4149], ["Si", 0.1145, 0.8787, 0.4126], ["Ge", 0.3963, 0.6107, 0.414], ["Si", 0.6052, 0.3825, 0.4134], ["Ge", 0.8794, 0.1251, 0.4137], ["Si", 0.6189, 0.867, 0.4162], ["Ge", 0.884, 0.621, 0.4186], ["Si", 0.0014, 0.2485, 0.3661], ["Ge", 0.2469, 0.0008, 0.3673], ["Si", 0.9994, 0.7475, 0.3686], ["Ge", 0.2459, 0.501, 0.3698], ["Si", 0.4983, 0.2468, 0.368], ["Ge", 0.744, 0.998, 0.37], ["Si", 0.5032, 0.7487, 0.3667], ["Ge", 0.7474, 0.5033, 0.3697], ["Si", 0.1223, 0.125, 0.3214], ["Ge", 0.3778, 0.375, 0.3214], ["Si", 0.1223, 0.625, 0.3214], ["Ge", 0.3778, 0.875, 0.3214], ["Si", 0.6223, 0.125, 0.3214], ["Ge", 0.8778, 0.375, 0.3214], ["Si", 0.6223, 0.625, 0.3214], ["Ge", 0.8778, 0.875, 0.3214], ["Si", 0.0027, 0.0, 0.2755], ["Ge", 0.2472, 0.25, 0.2755], ["Si", 0.0027, 0.5, 0.2755], ["Ge", 0.2472, 0.75, 0.2755], ["Si", 0.5027, 0.0, 0.2755], ["Ge", 0.7472, 0.25, 0.2755], ["Si", 0.5027, 0.5, 0.2755], ["Ge", 0.7472, 0.75, 0.2755], ["Si", 0.1223, 0.375, 0.2295], ["Ge", 0.3778, 0.125, 0.2295], ["Si", 0.1223, 0.875, 0.2295], ["Ge", 0.3778, 0.625, 0.2295], ["Si", 0.6223, 0.375, 0.2295], ["Ge", 0.8778, 0.125, 0.2295], ["Si", 0.6223, 0.875, 0.2295], ["Ge", 0.8778, 0.625, 0.2295], ["Si", 0.0027, 0.25, 0.1836], ["Ge", 0.2472, 0.0, 0.1836], ["Si", 0.0027, 0.75, 0.1836], ["Ge", 0.2472, 0.5, 0.1836], ["Si", 0.5027, 0.25, 0.1836], ["Ge", 0.7472, 0.0, 0.1836], ["Si", 0.5027, 0.75, 0.1836], ["Ge", 0.7472, 0.5, 0.1836], ["Si", 0.1223, 0.125, 0.1377], ["Ge", 0.3778, 0.375, 0.1377], ["Si", 0.1223, 0.625, 0.1377], ["Ge", 0.3778, 0.875, 0.1377], ["Si", 0.6223, 0.125, 0.1377], ["Ge", 0.8778, 0.375, 0.1377], ["Si", 0.6223, 0.625, 0.1377], ["Ge", 0.8778, 0.875, 0.1377], ["Si", 0.9992, 0.0024, 0.0924], ["Ge", 0.2503, 0.2494, 0.0912], ["Si", 0.015, 0.4899, 0.0905], ["Ge", 0.2515, 0.7416, 0.0913], ["Si", 0.5068, 0.9988, 0.092], ["Ge", 0.7546, 0.2502, 0.0903], ["Si", 0.5049, 0.504, 0.0902], ["Ge", 0.7411, 0.7556, 0.0903], ["Si", 0.1362, 0.3634, 0.0381], ["Ge", 0.3939, 0.1346, 0.0489], ["Si", 0.1304, 0.8819, 0.0506], ["Ge", 0.3853, 0.6279, 0.0404], ["Si", 0.6272, 0.3774, 0.0456], ["Ge", 0.8916, 0.1298, 0.0416], ["Si", 0.6156, 0.8815, 0.0401], ["Ge", 0.8781, 0.618, 0.0529], ["Si", 0.0635, 0.195, 0.9935], ["Ge", 0.2662, 0.0028, 0.0073], ["Si", 0.0076, 0.7473, 0.0148], ["Ge", 0.3028, 0.461, 0.9939], ["Si", 0.5132, 0.2545, 0.998], ["Ge", 0.7209, 0.0451, 0.9994], ["Si", 0.4622, 0.7898, 0.9926], ["Ge", 0.7628, 0.497, 0.9997], ["O", 0.0198, 0.2285, 0.9429], ["Hf", 0.1984, 0.0414, 0.7078], ["N", 0.3138, 0.0388, 0.8748], ["O", 0.5307, 0.3653, 0.7194], ["O", 0.802, 0.5413, 0.7831], ["O", 0.7852, 0.7606, 0.5214], ["Hf", 0.375, 0.3813, 0.5465], ["Hf", 0.8904, 0.8039, 0.675], ["O", 0.111, 0.5067, 0.8279], ["O", 0.4922, 0.7394, 0.9426], ["O", 0.0528, 0.2387, 0.8585], ["O", 0.8769, 0.0725, 0.7734], ["O", 0.5675, 0.4034, 0.517], ["O", 0.787, 0.7835, 0.7285], ["Hf", 0.9047, 0.8648, 0.8687], ["O", 0.7827, 0.0033, 0.8564], ["Hf", 0.0696, 0.5603, 0.5681], ["Mg", 0.5752, 0.2974, 0.6077], ["N", 0.6102, 0.1574, 0.9706], ["O", 0.5833, 0.1245, 0.8491], ["O", 0.0125, 0.7203, 0.9633], ["Hf", 0.2142, 0.8993, 0.8339], ["Hf", 0.9031, 0.348, 0.6048], ["O", 0.5678, 0.9445, 0.9023], ["N", 0.361, 0.9, 0.9753], ["O", 0.6603, 0.5582, 0.7076], ["N", 0.4006, 0.849, 0.8186], ["O", 0.0354, 0.857, 0.7222], ["O", 0.5015, 0.3307, 0.855], ["O", 0.05, 0.004, 0.5689], ["O", 0.0109, 0.6956, 0.8747], ["N", 0.0591, 0.9857, 0.8624], ["O", 0.2937, 0.2746, 0.8895], ["N", 0.4925, 0.1085, 0.7711], ["Hf", 0.1791, 0.6041, 0.8846], ["O", 0.7633, 0.2711, 0.8925], ["Hf", 0.0128, 0.5209, 0.6882], ["O", 0.3459, 0.5567, 0.8571], ["O", 0.8375, 0.0091, 0.6804], ["O", 0.6526, 0.9277, 0.7845], ["Hf", 0.7235, 0.4883, 0.5404], ["O", 0.2643, 0.2662, 0.511], ["Hf", 0.4478, 0.046, 0.559], ["O", 0.5342, 0.9528, 0.693], ["Mg", 0.6319, 0.6715, 0.9129], ["O", 0.562, 0.5289, 0.7839], ["O", 0.2478, 0.5127, 0.5722], ["O", 0.3831, 0.4954, 0.4946], ["Hf", 0.9553, 0.6153, 0.8131], ["O", 0.9331, 0.9408, 0.4967], ["O", 0.8029, 0.0065, 0.5894], ["N", 0.0524, 0.438, 0.6293], ["O", 0.2865, 0.2776, 0.7972], ["N", 0.7312, 0.8159, 0.6386], ["Hf", 0.4678, 0.548, 0.72], ["O", 0.5866, 0.1625, 0.6499], ["O", 0.9919, 0.2145, 0.5779], ["Hf", 0.8987, 0.2007, 0.7154], ["Hf", 0.9517, 0.073, 0.626], ["Hf", 0.6728, 0.6492, 0.6471], ["O", 0.0653, 0.516, 0.5047], ["O", 0.2782, 0.5263, 0.9378], ["Hf", 0.699, 0.6917, 0.7759], ["N", 0.4237, 0.3579, 0.9703], ["N", 0.3165, 0.176, 0.6946], ["Hf", 0.6796, 0.0963, 0.9079], ["Hf", 0.1498, 0.3757, 0.7827], ["O", 0.1375, 0.4, 0.7173], ["Hf", 0.0252, 0.1106, 0.812], ["Hf", 0.1667, 0.8738, 0.596], ["Hf", 0.8932, 0.8708, 0.5541], ["O", 0.7118, 0.2048, 0.7309], ["O", 0.0006, 0.8852, 0.63], ["Hf", 0.9356, 0.3559, 0.9081], ["O", 0.2501, 0.7814, 0.8882], ["Hf", 0.6799, 0.4028, 0.859], ["O", 0.8525, 0.2217, 0.6489], ["Hf", 0.4075, 0.848, 0.6573], ["Hf", 0.1684, 0.7305, 0.7367], ["Hf", 0.8964, 0.6149, 0.9264], ["Hf", 0.1712, 0.1412, 0.9022], ["Hf", 0.3506, 0.5705, 0.6253], ["O", 0.5402, 0.0263, 0.5041], ["N", 0.4778, 0.6709, 0.6627], ["O", 0.7924, 0.0071, 0.9477], ["N", 0.8451, 0.3998, 0.4839], ["Mg", 0.886, 0.8958, 0.7622], ["N", 0.8675, 0.4371, 0.9601], ["O", 0.0518, 0.4966, 0.9133], ["O", 0.2411, 0.9472, 0.6502], ["N", 0.3661, 0.8743, 0.4791], ["Mg", 0.6391, 0.8819, 0.8479], ["O", 0.1446, 0.6491, 0.6769], ["Hf", 0.7064, 0.405, 0.7455], ["O", 0.5069, 0.9427, 0.6082], ["O", 0.6074, 0.7083, 0.8397], ["O", 0.5281, 0.7338, 0.7521], ["O", 0.8439, 0.502, 0.8683], ["O", 0.3256, 0.6116, 0.7577], ["O", 0.1654, 0.0313, 0.7789], ["O", 0.0302, 0.6044, 0.7513], ["O", 0.7336, 0.6254, 0.9647], ["O", 0.4628, 0.4456, 0.6008], ["O", 0.3158, 0.8655, 0.722], ["O", 0.8701, 0.3858, 0.7132], ["Hf", 0.4375, 0.6633, 0.8128], ["O", 0.0487, 0.7444, 0.5651], ["O", 0.334, 0.4594, 0.6758], ["Hf", 0.405, 0.1837, 0.8357], ["O", 0.7935, 0.759, 0.9028], ["Hf", 0.153, 0.156, 0.551], ["N", 0.1717, 0.0976, 0.9717], ["O", 0.1433, 0.758, 0.8027], ["O", 0.5776, 0.5034, 0.9004], ["O", 0.6639, 0.5932, 0.5871], ["N", 0.8595, 0.777, 0.8122], ["Hf", 0.41, 0.4218, 0.9035], ["Hf", 0.397, 0.8907, 0.9082], ["Hf", 0.6745, 0.9896, 0.6447], ["O", 0.7123, 0.3077, 0.8034], ["O", 0.0164, 0.2589, 0.7699], ["O", 0.4663, 0.2179, 0.5657], ["O", 0.8963, 0.5049, 0.5663], ["O", 0.2362, 0.2645, 0.5983], ["N", 0.1087, 0.1187, 0.4835], ["N", 0.0657, 0.1443, 0.6794], ["Hf", 0.4981, 0.1888, 0.7083], ["O", 0.8732, 0.6248, 0.6629], ["O", 0.272, 0.0119, 0.5624], ["Hf", 0.478, 0.9152, 0.7612], ["Hf", 0.6801, 0.1126, 0.7928], ["Hf", 0.2075, 0.3031, 0.6628], ["O", 0.7274, 0.3511, 0.584], ["O", 0.3038, 0.7545, 0.6072], ["O", 0.6331, 0.5982, 0.4864]]}, "structure_after_r2scan": {"lattice_angstrom": [[11.106, 0.0, 0.0], [0.0, 11.106, 0.0], [0.0, 0.0, 30.24]], "sites_fractional": [["Si", 0.9966, 0.0, 0.4629], ["Ge", 0.2051, 0.2051, 0.4516], ["Si", 0.9825, 0.4687, 0.466], ["Ge", 0.2939, 0.7966, 0.4504], ["Si", 0.4956, 0.9727, 0.4576], ["Ge", 0.7751, 0.2938, 0.4521], ["Si", 0.5316, 0.4789, 0.4761], ["Ge", 0.7332, 0.7213, 0.4665], ["Si", 0.1104, 0.3684, 0.4134], ["Ge", 0.3815, 0.1171, 0.4143], ["Si", 0.112, 0.8725, 0.4161], ["Ge", 0.3937, 0.6191, 0.4184], ["Si", 0.6091, 0.3769, 0.4134], ["Ge", 0.8767, 0.124, 0.4148], ["Si", 0.6252, 0.8611, 0.4143], ["Ge", 0.8861, 0.62, 0.4192], ["Si", 0.9984, 0.2461, 0.366], ["Ge", 0.2451, 0.9958, 0.3683], ["Si", 0.0003, 0.7462, 0.3685], ["Ge", 0.2471, 0.5029, 0.3708], ["Si", 0.4978, 0.2469, 0.3672], ["Ge", 0.7448, 0.9983, 0.3691], ["Si", 0.5005, 0.7456, 0.3671], ["Ge", 0.7481, 0.502, 0.3699], ["Si", 0.1223, 0.125, 0.3214], ["Ge", 0.3778, 0.375, 0.3214], ["Si", 0.1223, 0.625, 0.3214], ["Ge", 0.3778, 0.875, 0.3214], ["Si", 0.6223, 0.125, 0.3214], ["Ge", 0.8778, 0.375, 0.3214], ["Si", 0.6223, 0.625, 0.3214], ["Ge", 0.8778, 0.875, 0.3214], ["Si", 0.0027, 0.0, 0.2755], ["Ge", 0.2472, 0.25, 0.2755], ["Si", 0.0027, 0.5, 0.2755], ["Ge", 0.2472, 0.75, 0.2755], ["Si", 0.5027, 0.0, 0.2755], ["Ge", 0.7472, 0.25, 0.2755], ["Si", 0.5027, 0.5, 0.2755], ["Ge", 0.7472, 0.75, 0.2755], ["Si", 0.1223, 0.375, 0.2295], ["Ge", 0.3778, 0.125, 0.2295], ["Si", 0.1223, 0.875, 0.2295], ["Ge", 0.3778, 0.625, 0.2295], ["Si", 0.6223, 0.375, 0.2295], ["Ge", 0.8778, 0.125, 0.2295], ["Si", 0.6223, 0.875, 0.2295], ["Ge", 0.8778, 0.625, 0.2295], ["Si", 0.0027, 0.25, 0.1836], ["Ge", 0.2472, 0.0, 0.1836], ["Si", 0.0027, 0.75, 0.1836], ["Ge", 0.2472, 0.5, 0.1836], ["Si", 0.5027, 0.25, 0.1836], ["Ge", 0.7472, 0.0, 0.1836], ["Si", 0.5027, 0.75, 0.1836], ["Ge", 0.7472, 0.5, 0.1836], ["Si", 0.1223, 0.125, 0.1377], ["Ge", 0.3778, 0.375, 0.1377], ["Si", 0.1223, 0.625, 0.1377], ["Ge", 0.3778, 0.875, 0.1377], ["Si", 0.6223, 0.125, 0.1377], ["Ge", 0.8778, 0.375, 0.1377], ["Si", 0.6223, 0.625, 0.1377], ["Ge", 0.8778, 0.875, 0.1377], ["Si", 0.9953, 0.0039, 0.0921], ["Ge", 0.2492, 0.2507, 0.0916], ["Si", 0.0127, 0.4919, 0.0906], ["Ge", 0.2498, 0.7421, 0.0912], ["Si", 0.5046, 0.0004, 0.0914], ["Ge", 0.753, 0.2523, 0.0898], ["Si", 0.503, 0.5052, 0.09], ["Ge", 0.7394, 0.7573, 0.0902], ["Si", 0.1332, 0.3641, 0.0382], ["Ge", 0.39, 0.1362, 0.0478], ["Si", 0.1256, 0.8819, 0.0505], ["Ge", 0.3825, 0.629, 0.0393], ["Si", 0.6223, 0.3773, 0.045], ["Ge", 0.8855, 0.1299, 0.0399], ["Si", 0.6119, 0.8822, 0.0384], ["Ge", 0.873, 0.6164, 0.0518], ["Si", 0.0565, 0.2002, 0.9935], ["Ge", 0.2576, 0.0056, 0.0076], ["Si", 0.0041, 0.7442, 0.0138], ["Ge", 0.2976, 0.4626, 0.9929], ["Si", 0.5079, 0.2572, 0.9963], ["Ge", 0.7127, 0.0477, 0.9965], ["Si", 0.4553, 0.7926, 0.9917], ["Ge", 0.7536, 0.4997, 0.9988], ["O", 0.0133, 0.2378, 0.9434], ["Hf", 0.1997, 0.0597, 0.7043], ["N", 0.2968, 0.0411, 0.8733], ["O", 0.5186, 0.3731, 0.7125], ["O", 0.7846, 0.5374, 0.7814], ["O", 0.781, 0.7313, 0.5249], ["Hf", 0.3541, 0.3524, 0.5473], ["Hf", 0.9124, 0.7782, 0.6736], ["O", 0.1015, 0.5052, 0.8285], ["O", 0.4811, 0.7424, 0.9414], ["O", 0.0383, 0.2323, 0.8586], ["O", 0.8633, 0.0807, 0.7712], ["O", 0.6022, 0.398, 0.515], ["O", 0.7684, 0.7755, 0.7167], ["Hf", 0.8853, 0.8606, 0.861], ["O", 0.7602, 0.9945, 0.853], ["Hf", 0.0769, 0.5613, 0.5691], ["Mg", 0.5829, 0.2725, 0.5929], ["N", 0.6015, 0.1583, 0.9681], ["O", 0.5633, 0.1163, 0.8435], ["O", 0.0045, 0.721, 0.9621], ["Hf", 0.2021, 0.9037, 0.8314], ["Hf", 0.9015, 0.3508, 0.6007], ["O", 0.5494, 0.9471, 0.9007], ["N", 0.3518, 0.9011, 0.9757], ["O", 0.6502, 0.5657, 0.7077], ["N", 0.3967, 0.8558, 0.8156], ["O", 0.0102, 0.8495, 0.726], ["O", 0.4925, 0.327, 0.8559], ["O", 0.037, 0.9981, 0.5682], ["O", 0.9974, 0.6949, 0.8712], ["N", 0.0404, 0.9793, 0.8546], ["O", 0.2839, 0.2764, 0.8879], ["N", 0.4788, 0.111, 0.7626], ["Hf", 0.1661, 0.6043, 0.8832], ["O", 0.7511, 0.2692, 0.8877], ["Hf", 0.9952, 0.5069, 0.6882], ["O", 0.336, 0.5611, 0.8558], ["O", 0.8178, 0.0194, 0.6794], ["O", 0.6445, 0.9296, 0.7768], ["Hf", 0.7237, 0.5134, 0.5417], ["O", 0.2458, 0.2563, 0.5065], ["Hf", 0.4399, 0.0147, 0.5469], ["O", 0.5285, 0.9461, 0.6874], ["Mg", 0.6227, 0.677, 0.9117], ["O", 0.543, 0.5297, 0.781], ["O", 0.2592, 0.5141, 0.5732], ["O", 0.3963, 0.4664, 0.4965], ["Hf", 0.9378, 0.6063, 0.8124], ["O", 0.9154, 0.9265, 0.4988], ["O", 0.794, 0.0159, 0.5877], ["N", 0.055, 0.4372, 0.6277], ["O", 0.2762, 0.2888, 0.7953], ["N", 0.7583, 0.8082, 0.6248], ["Hf", 0.4571, 0.56, 0.7153], ["O", 0.5881, 0.1535, 0.6427], ["O", 0.9852, 0.2127, 0.5746], ["Hf", 0.8887, 0.1994, 0.7135], ["Hf", 0.9431, 0.076, 0.6255], ["Hf", 0.6749, 0.6586, 0.6467], ["O", 0.0716, 0.514, 0.5058], ["O", 0.2673, 0.5272, 0.937], ["Hf", 0.687, 0.6907, 0.7703], ["N", 0.4176, 0.3608, 0.9685], ["N", 0.3116, 0.1978, 0.6849], ["Hf", 0.6665, 0.0937, 0.9042], ["Hf", 0.1446, 0.3918, 0.7773], ["O", 0.1453, 0.4039, 0.7102], ["Hf", 0.0179, 0.1142, 0.8078], ["Hf", 0.1605, 0.874, 0.5951], ["Hf", 0.8783, 0.8602, 0.5615], ["O", 0.6954, 0.2114, 0.7262], ["O", 0.9915, 0.8891, 0.6299], ["Hf", 0.9232, 0.3559, 0.9059], ["O", 0.2377, 0.7848, 0.8855], ["Hf", 0.6691, 0.4046, 0.8561], ["O", 0.854, 0.2318, 0.6468], ["Hf", 0.4005, 0.8515, 0.6524], ["Hf", 0.1547, 0.7319, 0.7361], ["Hf", 0.8852, 0.6165, 0.9255], ["Hf", 0.1604, 0.149, 0.902], ["Hf", 0.4096, 0.5781, 0.6085], ["O", 0.5678, 0.0292, 0.4997], ["N", 0.4832, 0.6847, 0.6601], ["O", 0.7812, 0.0095, 0.9442], ["N", 0.8489, 0.408, 0.4849], ["Mg", 0.8459, 0.9045, 0.754], ["N", 0.8469, 0.4366, 0.9561], ["O", 0.0381, 0.4992, 0.9127], ["O", 0.2336, 0.9516, 0.6483], ["N", 0.3815, 0.8982, 0.4849], ["Mg", 0.6003, 0.8933, 0.8414], ["O", 0.0773, 0.6731, 0.6759], ["Hf", 0.6898, 0.4055, 0.7421], ["O", 0.5025, 0.932, 0.6011], ["O", 0.5952, 0.7128, 0.8348], ["O", 0.512, 0.734, 0.7489], ["O", 0.8358, 0.5006, 0.8647], ["O", 0.3093, 0.6102, 0.753], ["O", 0.1649, 0.0392, 0.7761], ["O", 0.0303, 0.5786, 0.7525], ["O", 0.7236, 0.6302, 0.9644], ["O", 0.4601, 0.4035, 0.5981], ["O", 0.3022, 0.8632, 0.7191], ["O", 0.8599, 0.3867, 0.7127], ["Hf", 0.4275, 0.6652, 0.8101], ["O", 0.0435, 0.7413, 0.5676], ["O", 0.3389, 0.494, 0.6638], ["Hf", 0.3886, 0.188, 0.834], ["O", 0.7839, 0.7542, 0.8993], ["Hf", 0.141, 0.1441, 0.5476], ["N", 0.1643, 0.1033, 0.9719], ["O", 0.1406, 0.7573, 0.7998], ["O", 0.5687, 0.5084, 0.897], ["O", 0.6064, 0.5933, 0.5895], ["N", 0.8475, 0.7703, 0.804], ["Hf", 0.402, 0.4271, 0.9019], ["Hf", 0.3796, 0.8935, 0.9084], ["Hf", 0.6732, 0.9809, 0.6402], ["O", 0.6882, 0.309, 0.7998], ["O", 0.0143, 0.269, 0.7676], ["O", 0.4533, 0.1903, 0.5557], ["O", 0.8977, 0.5184, 0.5668], ["O", 0.2275, 0.2678, 0.5908], ["N", 0.0982, 0.1032, 0.4817], ["N", 0.0455, 0.1259, 0.6823], ["Hf", 0.4948, 0.1958, 0.6999], ["O", 0.8546, 0.6015, 0.6604], ["O", 0.2597, 0.0021, 0.5599], ["Hf", 0.4635, 0.9173, 0.7557], ["Hf", 0.6605, 0.1176, 0.7871], ["Hf", 0.2289, 0.3467, 0.653], ["O", 0.7274, 0.3718, 0.5854], ["O", 0.3044, 0.7539, 0.6026], ["O", 0.6242, 0.6006, 0.4858]]}, "definitions": "The barrier for holes is the channel's valence edge less the insulator's, and that for electrons is the insulator's conduction edge less the channel's. By our own rule, the glass's valence edge passes over one filled level for every 20 anions, which in oxides usually puts it 0.2 to 0.7 eV under the highest, and with nitrogen can put it further. Its conduction edge passes over up to as many empty levels that are spread over fewer than ten atoms.", "run_times": ["r²SCAN and HSE06 on the channel's crystal in our DFT code (8 atoms): 40 s on 16 vCPUs (AMD EPYC).", "melt, quench and vibrations of the glass with PET-MAD, 6 runs (109 atoms): 1,259 to 2,112 s each on 4 vCPUs (AMD EPYC, Intel Xeon).", "r²SCAN relaxation of the glass in our DFT code, 6 runs (109 atoms): 216 to 1,172 s each on 16 vCPUs (AMD EPYC, Intel Xeon).", "levels of the glass in our DFT code, once with HSE06 and twice with dielectric-dependent PBE0, 6 runs (109 atoms): 766 to 1,844 s each on 16 vCPUs (Intel Xeon).", "melt and quench of the insulator on the channel with PET-MAD, 10 runs (223 atoms): 515 to 1,084 s each on 16 vCPUs (AMD EPYC, Intel Xeon).", "r²SCAN relaxation of the stack in our DFT code, 10 runs (223 atoms): 177 to 612 s each on 16 vCPUs (AMD EPYC, Intel Xeon)."]}